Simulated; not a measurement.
{"material": "amorphous B₂Hf₂O₇ on InAs", "family": "amorphous insulators on silicon, germanium and other cubic channels", "design": {"channel": "InAs", "host": "B", "guest": "Hf", "share": 0.5, "nitrogen": 0}, "what": "one periodic stack of amorphous B₂Hf₂O₇ and InAs(001), with two interfaces", "formula": "Hf30In48As40B30O117", "method": "A stack is periodic, with two abrupt interfaces on InAs(001), and has no native oxide, interlayer, hydrogen or fixed charge. Both of the channel's faces end in In. The insulator has just enough extra anions to take the electrons of the faces' cut bonds. The insulator was melted and quenched between the faces by the learned potential PET-MAD, with every mass set to 25 u, under restraints that keep the channel whole, its back bonds free of anions, the anions apart and the film unpolarised. Then r²SCAN relaxed it for up to about eight steps at one k-point, with the channel's inner planes held, and lined up the two sides by the potentials at their atoms. The insulator's edges are medians over 6 cells of the glass alone, which PET-MAD quenched and r²SCAN relaxed. They are from PBE0 with 1/ε∞ of exact exchange, in one snapshot of PET-MAD's zero-point and 300 K vibrations. The channel's edges are HSE06's at r²SCAN's lattice, with the valence edge raised as spin–orbit coupling raises r²SCAN's. The code is our DFT code, but for the channel's lattice and spin–orbit shift and the glass's ε∞, which are VASP's.", "check_against_measurements": {"summary": "This method failed its check, against internal photoemission from one group on 12 channels and photoemission from seven groups on silicon. Between channels, a change in the insulator's conduction edge over the channel's valence edge was 0.68 eV off (root mean square), where 0.5 was allowed and predicting no change gives 0.70. A change of insulator was 0.69 eV off for electrons, against 0.64, and 0.87 for holes, against 0.92. Without silica, both were about twice as far off as predicting no change. Against internal photoemission, the conduction edges of insulators other than silica lay 0.5 eV too low on silicon, on average, and 0.5 eV too high on germanium. Barriers for holes were 0.7 eV too high on average, and Al₂O₃'s and HfO₂'s on silicon 0.9 to 2.3 eV too high. Nine of the alloy channels weren't compared, SiGe among them. The channel's gap, which the barrier for electrons subtracts, is unchecked, as are the density, the permittivity and the bonds.", "properties": {}}, "caveats": ["The potential feels no long-range field, and it sets where the ions near the interface end up, and so the interface's dipole. Melting eight pairs again in r²SCAN moved their mean barriers by up to 0.7 eV, and the standard errors leave that out.", "A stack has a gap if r²SCAN gives it over 0.3 eV at its one k-point. The others are averaged in, and the mean is unsound if they are the majority.", "By our own rule, a cell is partly crystallised if its cations' strongest Bragg peak is over half a perfect crystal's. Glassy ones have 0.15 to 0.4 of it, and some lie between.", "The hybrid's gaps of these glasses can miss those of real films by about 2 eV either way. Silica's is 9.9 eV against a measured 8.9 (Afanas'ev and Stesmans, 2000)."], "this_stack": {"electron_barrier_ev": 3.983, "hole_barrier_ev": 3.104, "r2scan_gap_at_one_k_point_ev": 1.248}, "mean_of_all_stacks": {"electron_barrier_ev": 4.048, "hole_barrier_ev": 3.04, "percent_with_a_gap": 100.0}, "partly_crystallised": false, "strongest_bragg_peak_of_the_cations": 0.127, "mean_atom_of_the_channel_faces": {"bonds_to_insulator_anions": 2.562, "bonds_to_insulator_cations": 0.125, "bonds_along_the_face": 0.0, "share_with_under_four_bonds": 0.0}, "largest_force_left_ev_angstrom": 0.245, "quench_ps": 13.8, "structure_from_learned_potential": {"lattice_angstrom": [[12.219, 0.0, 0.0], [0.0, 12.219, 0.0], [0.0, 0.0, 35.055]], "sites_fractional": [["In", 0.0097, 0.0286, 0.4375], ["In", 0.2492, 0.236, 0.4305], ["In", 0.9997, 0.4961, 0.4395], ["In", 0.2291, 0.7355, 0.4257], ["In", 0.5303, 0.0041, 0.4386], ["In", 0.7477, 0.2553, 0.4337], ["In", 0.5263, 0.5298, 0.4378], ["In", 0.7626, 0.7713, 0.4358], ["As", 0.129, 0.3796, 0.392], ["As", 0.3875, 0.1171, 0.3915], ["As", 0.1155, 0.8863, 0.3922], ["As", 0.3822, 0.6263, 0.3908], ["As", 0.616, 0.3774, 0.3922], ["As", 0.8875, 0.1449, 0.3914], ["As", 0.6395, 0.8863, 0.3888], ["As", 0.8723, 0.6217, 0.3952], ["In", 0.0109, 0.2611, 0.3464], ["In", 0.2517, 0.0018, 0.3485], ["In", 0.9962, 0.7481, 0.3496], ["In", 0.2537, 0.5011, 0.348], ["In", 0.4972, 0.2497, 0.3474], ["In", 0.7636, 0.013, 0.348], ["In", 0.5061, 0.7568, 0.3487], ["In", 0.749, 0.4994, 0.3491], ["As", 0.125, 0.125, 0.305], ["As", 0.375, 0.375, 0.305], ["As", 0.125, 0.625, 0.305], ["As", 0.375, 0.875, 0.305], ["As", 0.625, 0.125, 0.305], ["As", 0.875, 0.375, 0.305], ["As", 0.625, 0.625, 0.305], ["As", 0.875, 0.875, 0.305], ["In", 0.0, 0.0, 0.2614], ["In", 0.25, 0.25, 0.2614], ["In", 0.0, 0.5, 0.2614], ["In", 0.25, 0.75, 0.2614], ["In", 0.5, 0.0, 0.2614], ["In", 0.75, 0.25, 0.2614], ["In", 0.5, 0.5, 0.2614], ["In", 0.75, 0.75, 0.2614], ["As", 0.125, 0.375, 0.2178], ["As", 0.375, 0.125, 0.2178], ["As", 0.125, 0.875, 0.2178], ["As", 0.375, 0.625, 0.2178], ["As", 0.625, 0.375, 0.2178], ["As", 0.875, 0.125, 0.2178], ["As", 0.625, 0.875, 0.2178], ["As", 0.875, 0.625, 0.2178], ["In", 0.0, 0.25, 0.1743], ["In", 0.25, 0.0, 0.1743], ["In", 0.0, 0.75, 0.1743], ["In", 0.25, 0.5, 0.1743], ["In", 0.5, 0.25, 0.1743], ["In", 0.75, 0.0, 0.1743], ["In", 0.5, 0.75, 0.1743], ["In", 0.75, 0.5, 0.1743], ["As", 0.125, 0.125, 0.1307], ["As", 0.375, 0.375, 0.1307], ["As", 0.125, 0.625, 0.1307], ["As", 0.375, 0.875, 0.1307], ["As", 0.625, 0.125, 0.1307], ["As", 0.875, 0.375, 0.1307], ["As", 0.625, 0.625, 0.1307], ["As", 0.875, 0.875, 0.1307], ["In", 0.0046, 0.9907, 0.084], ["In", 0.2528, 0.2435, 0.0872], ["In", 0.0075, 0.495, 0.0874], ["In", 0.2443, 0.7539, 0.0864], ["In", 0.4995, 0.9995, 0.0881], ["In", 0.7551, 0.245, 0.089], ["In", 0.5017, 0.4982, 0.09], ["In", 0.7552, 0.748, 0.0868], ["As", 0.1489, 0.3833, 0.0449], ["As", 0.3634, 0.1046, 0.0422], ["As", 0.1241, 0.8621, 0.036], ["As", 0.3847, 0.6275, 0.0479], ["As", 0.622, 0.3684, 0.0476], ["As", 0.8795, 0.1301, 0.0435], ["As", 0.6388, 0.89, 0.0449], ["As", 0.8818, 0.6201, 0.0434], ["In", 0.0166, 0.2606, 0.0056], ["In", 0.2551, 0.9813, 0.9864], ["In", 0.0404, 0.6846, 0.994], ["In", 0.296, 0.4968, 0.9979], ["In", 0.5103, 0.2261, 0.0097], ["In", 0.7414, 0.0345, 0.9972], ["In", 0.4936, 0.7742, 0.0105], ["In", 0.7577, 0.4802, 0.0067], ["B", 0.1333, 0.8512, 0.5352], ["O", 0.4412, 0.1727, 0.8203], ["O", 0.9682, 0.5693, 0.9531], ["O", 0.2397, 0.3464, 0.4827], ["B", 0.4395, 0.7935, 0.8392], ["O", 0.3598, 0.2454, 0.7657], ["O", 0.0723, 0.5881, 0.5476], ["O", 0.1087, 0.281, 0.5977], ["O", 0.4315, 0.6799, 0.9018], ["O", 0.8478, 0.7539, 0.932], ["O", 0.2344, 0.6608, 0.6277], ["O", 0.0479, 0.4071, 0.4868], ["Hf", 0.8299, 0.235, 0.6039], ["O", 0.634, 0.467, 0.4845], ["O", 0.8326, 0.7588, 0.4921], ["O", 0.7242, 0.8321, 0.6718], ["O", 0.8031, 0.5681, 0.4917], ["Hf", 0.5964, 0.7135, 0.5692], ["B", 0.7476, 0.4741, 0.4806], ["O", 0.3702, 0.0145, 0.9364], ["O", 0.8644, 0.956, 0.5713], ["B", 0.5325, 0.1207, 0.6634], ["B", 0.4005, 0.0667, 0.5094], ["B", 0.8518, 0.2258, 0.7054], ["O", 0.5639, 0.7543, 0.9534], ["O", 0.782, 0.932, 0.9526], ["O", 0.846, 0.5927, 0.6627], ["Hf", 0.8088, 0.4414, 0.6867], ["B", 0.6154, 0.2098, 0.556], ["O", 0.0642, 0.1167, 0.5658], ["B", 0.3049, 0.4434, 0.4867], ["O", 0.46, 0.1161, 0.6347], ["Hf", 0.739, 0.992, 0.6752], ["B", 0.3933, 0.3457, 0.7522], ["Hf", 0.9168, 0.8968, 0.5185], ["O", 0.801, 0.3594, 0.6375], ["B", 0.0609, 0.0623, 0.9621], ["O", 0.6564, 0.3802, 0.6978], ["O", 0.0954, 0.4157, 0.79], ["Hf", 0.5801, 0.9484, 0.8504], ["O", 0.2088, 0.766, 0.5499], ["O", 0.2776, 0.2764, 0.8267], ["Hf", 0.8436, 0.6282, 0.7627], ["O", 0.6368, 0.6698, 0.6928], ["B", 0.3545, 0.2323, 0.8042], ["Hf", 0.4929, 0.1127, 0.9286], ["Hf", 0.3609, 0.8257, 0.5249], ["Hf", 0.1034, 0.5621, 0.7718], ["O", 0.8485, 0.3473, 0.9855], ["O", 0.2571, 0.5335, 0.4986], ["O", 0.5515, 0.1055, 0.8703], ["O", 0.2344, 0.5912, 0.7395], ["O", 0.5586, 0.1147, 0.5635], ["B", 0.4698, 0.1779, 0.857], ["O", 0.95, 0.0561, 0.9566], ["O", 0.7532, 0.9891, 0.5126], ["O", 0.8469, 0.417, 0.9209], ["O", 0.4258, 0.2331, 0.8868], ["Hf", 0.1884, 0.4094, 0.8366], ["O", 0.4486, 0.2556, 0.9553], ["B", 0.7147, 0.7525, 0.6982], ["O", 0.4812, 0.8545, 0.4652], ["Hf", 0.9519, 0.8995, 0.9335], ["O", 0.6244, 0.9627, 0.7975], ["O", 0.1179, 0.1323, 0.9846], ["B", 0.3269, 0.5309, 0.735], ["Hf", 0.6963, 0.8194, 0.9237], ["O", 0.975, 0.5832, 0.7353], ["O", 0.7266, 0.2016, 0.559], ["O", 0.7451, 0.0857, 0.6216], ["O", 0.3358, 0.2799, 0.593], ["O", 0.0094, 0.3443, 0.9509], ["O", 0.973, 0.6333, 0.8061], ["O", 0.7417, 0.2001, 0.6968], ["O", 0.1296, 0.9612, 0.6348], ["O", 0.4199, 0.8921, 0.8586], ["O", 0.7008, 0.5621, 0.9581], ["O", 0.4674, 0.7108, 0.6642], ["O", 0.2829, 0.7499, 0.4813], ["Hf", 0.8377, 0.5832, 0.9201], ["Hf", 0.4112, 0.8403, 0.9225], ["O", 0.5619, 0.9285, 0.9125], ["O", 0.1158, 0.9744, 0.9462], ["B", 0.2378, 0.9684, 0.6262], ["O", 0.4161, 0.4394, 0.4775], ["O", 0.7496, 0.5238, 0.7351], ["O", 0.4227, 0.7661, 0.5769], ["O", 0.805, 0.5517, 0.8181], ["O", 0.0027, 0.0215, 0.4974], ["Hf", 0.0051, 0.9993, 0.6027], ["O", 0.0499, 0.4575, 0.6233], ["O", 0.6805, 0.661, 0.8911], ["Hf", 0.5739, 0.5085, 0.7393], ["O", 0.7746, 0.9877, 0.7297], ["O", 0.2515, 0.405, 0.9466], ["Hf", 0.151, 0.6556, 0.5045], ["B", 0.8973, 0.3689, 0.9506], ["O", 0.1502, 0.1266, 0.4597], ["B", 0.7616, 0.0141, 0.4745], ["O", 0.6012, 0.1093, 0.973], ["Hf", 0.703, 0.0113, 0.5704], ["O", 0.2195, 0.4386, 0.5964], ["O", 0.4291, 0.5694, 0.7264], ["O", 0.1535, 0.6275, 0.9033], ["O", 0.839, 0.9472, 0.4561], ["B", 0.1272, 0.3446, 0.4996], ["O", 0.9258, 0.9256, 0.8799], ["O", 0.7744, 0.7567, 0.7319], ["O", 0.5523, 0.7775, 0.8357], ["O", 0.5091, 0.733, 0.5139], ["O", 0.9386, 0.2689, 0.5653], ["Hf", 0.1544, 0.0913, 0.5164], ["O", 0.0708, 0.7742, 0.9385], ["O", 0.442, 0.501, 0.9611], ["O", 0.9849, 0.6879, 0.6218], ["B", 0.1214, 0.385, 0.6075], ["Hf", 0.5138, 0.4432, 0.5292], ["O", 0.9153, 0.9852, 0.658], ["O", 0.0589, 0.8028, 0.5051], ["O", 0.1992, 0.5749, 0.8235], ["O", 0.3197, 0.1342, 0.526], ["Hf", 0.1143, 0.594, 0.6002], ["O", 0.2083, 0.9355, 0.5202], ["O", 0.6194, 0.6765, 0.6242], ["O", 0.448, 0.099, 0.477], ["O", 0.5623, 0.3014, 0.547], ["O", 0.537, 0.4561, 0.8972], ["B", 0.9034, 0.5928, 0.8336], ["O", 0.584, 0.0319, 0.6775], ["B", 0.9139, 0.6413, 0.642], ["O", 0.6965, 0.0929, 0.4572], ["O", 0.3203, 0.4725, 0.8745], ["B", 0.8422, 0.9243, 0.8544], ["O", 0.8847, 0.3265, 0.7152], ["O", 0.6007, 0.6938, 0.4547], ["O", 0.8084, 0.3955, 0.4627], ["O", 0.3652, 0.838, 0.977], ["O", 0.3138, 0.4181, 0.7414], ["O", 0.7351, 0.897, 0.8695], ["O", 0.2711, 0.0349, 0.5971], ["Hf", 0.4011, 0.3844, 0.9178], ["Hf", 0.105, 0.4761, 0.9322], ["B", 0.3108, 0.381, 0.5806], ["O", 0.5632, 0.554, 0.5616], ["Hf", 0.6644, 0.648, 0.8306], ["O", 0.9241, 0.1418, 0.6994], ["O", 0.5564, 0.2259, 0.6775], ["O", 0.117, 0.2647, 0.5276], ["Hf", 0.392, 0.1324, 0.585], ["B", 0.0486, 0.2385, 0.5664], ["O", 0.854, 0.9488, 0.8173], ["Hf", 0.3564, 0.7593, 0.6284], ["B", 0.9362, 0.0931, 0.6647], ["O", 0.3684, 0.4335, 0.554], ["Hf", 0.2909, 0.634, 0.8677], ["O", 0.3632, 0.7251, 0.8274], ["O", 0.9156, 0.6023, 0.871], ["Hf", 0.5538, 0.5839, 0.9295], ["O", 0.9569, 0.1523, 0.6319], ["O", 0.0966, 0.4109, 0.8809], ["O", 0.7437, 0.6825, 0.5451], ["O", 0.1017, 0.6332, 0.4498], ["Hf", 0.7562, 0.9012, 0.775], ["O", 0.164, 0.5818, 0.9782], ["O", 0.5013, 0.3726, 0.7534], ["O", 0.6325, 0.8763, 0.5789], ["O", 0.3115, 0.9033, 0.6444], ["B", 0.6488, 0.2685, 0.6914], ["B", 0.7901, 0.6668, 0.5112], ["O", 0.0519, 0.8926, 0.5614], ["B", 0.5332, 0.7614, 0.4767], ["O", 0.7576, 0.7472, 0.8015], ["B", 0.1561, 0.7343, 0.9172], ["B", 0.5737, 0.6868, 0.6586], ["O", 0.4244, 0.9753, 0.5308], ["O", 0.249, 0.7891, 0.9049], ["O", 0.5884, 0.5699, 0.7909]]}, "structure_after_r2scan": {"lattice_angstrom": [[12.219, 0.0, 0.0], [0.0, 12.219, 0.0], [0.0, 0.0, 35.055]], "sites_fractional": [["In", 0.0161, 0.0392, 0.433], ["In", 0.2716, 0.2195, 0.4405], ["In", 0.0228, 0.5056, 0.4362], ["In", 0.2327, 0.7415, 0.4312], ["In", 0.5107, 0.015, 0.4359], ["In", 0.7354, 0.2542, 0.4366], ["In", 0.512, 0.5347, 0.4395], ["In", 0.7504, 0.7719, 0.4368], ["As", 0.1419, 0.3695, 0.3943], ["As", 0.3837, 0.1229, 0.3867], ["As", 0.1174, 0.8842, 0.393], ["As", 0.3759, 0.6308, 0.3913], ["As", 0.6125, 0.3831, 0.3935], ["As", 0.8773, 0.1487, 0.3918], ["As", 0.6314, 0.8872, 0.3889], ["As", 0.872, 0.6233, 0.3975], ["In", 0.0113, 0.2635, 0.3482], ["In", 0.2484, 0.9982, 0.3477], ["In", 0.9945, 0.7467, 0.3504], ["In", 0.2515, 0.4989, 0.3489], ["In", 0.5032, 0.2562, 0.3467], ["In", 0.7599, 0.0096, 0.3487], ["In", 0.5053, 0.7565, 0.3489], ["In", 0.7508, 0.5006, 0.3503], ["As", 0.125, 0.125, 0.305], ["As", 0.375, 0.375, 0.305], ["As", 0.125, 0.625, 0.305], ["As", 0.375, 0.875, 0.305], ["As", 0.625, 0.125, 0.305], ["As", 0.875, 0.375, 0.305], ["As", 0.625, 0.625, 0.305], ["As", 0.875, 0.875, 0.305], ["In", 0.0, 0.0, 0.2614], ["In", 0.25, 0.25, 0.2614], ["In", 0.0, 0.5, 0.2614], ["In", 0.25, 0.75, 0.2614], ["In", 0.5, 0.0, 0.2614], ["In", 0.75, 0.25, 0.2614], ["In", 0.5, 0.5, 0.2614], ["In", 0.75, 0.75, 0.2614], ["As", 0.125, 0.375, 0.2178], ["As", 0.375, 0.125, 0.2178], ["As", 0.125, 0.875, 0.2178], ["As", 0.375, 0.625, 0.2178], ["As", 0.625, 0.375, 0.2178], ["As", 0.875, 0.125, 0.2178], ["As", 0.625, 0.875, 0.2178], ["As", 0.875, 0.625, 0.2178], ["In", 0.0, 0.25, 0.1743], ["In", 0.25, 0.0, 0.1743], ["In", 0.0, 0.75, 0.1743], ["In", 0.25, 0.5, 0.1743], ["In", 0.5, 0.25, 0.1743], ["In", 0.75, 0.0, 0.1743], ["In", 0.5, 0.75, 0.1743], ["In", 0.75, 0.5, 0.1743], ["As", 0.125, 0.125, 0.1307], ["As", 0.375, 0.375, 0.1307], ["As", 0.125, 0.625, 0.1307], ["As", 0.375, 0.875, 0.1307], ["As", 0.625, 0.125, 0.1307], ["As", 0.875, 0.375, 0.1307], ["As", 0.625, 0.625, 0.1307], ["As", 0.875, 0.875, 0.1307], ["In", 0.0045, 0.99, 0.0839], ["In", 0.2537, 0.2423, 0.0868], ["In", 0.0055, 0.4964, 0.0871], ["In", 0.2435, 0.7545, 0.0858], ["In", 0.4988, 0.9995, 0.0873], ["In", 0.7517, 0.2475, 0.0888], ["In", 0.499, 0.5005, 0.0897], ["In", 0.7516, 0.7507, 0.0865], ["As", 0.1442, 0.3796, 0.0446], ["As", 0.3586, 0.1005, 0.0411], ["As", 0.1181, 0.859, 0.0355], ["As", 0.3796, 0.6249, 0.0467], ["As", 0.6146, 0.3656, 0.0468], ["As", 0.8742, 0.1275, 0.0444], ["As", 0.6371, 0.8902, 0.0431], ["As", 0.8747, 0.6179, 0.0431], ["In", 0.0091, 0.2564, 0.006], ["In", 0.2458, 0.9769, 0.9849], ["In", 0.0302, 0.6774, 0.9933], ["In", 0.2874, 0.491, 0.9976], ["In", 0.5064, 0.2209, 0.0083], ["In", 0.7416, 0.0356, 0.9948], ["In", 0.4882, 0.7733, 0.0101], ["In", 0.7512, 0.4762, 0.0064], ["B", 0.128, 0.8666, 0.5308], ["O", 0.4106, 0.1503, 0.8208], ["O", 0.9579, 0.5611, 0.9527], ["O", 0.2256, 0.348, 0.4831], ["B", 0.4255, 0.7859, 0.8387], ["O", 0.3274, 0.2204, 0.7655], ["O", 0.1032, 0.5902, 0.5605], ["O", 0.1188, 0.2734, 0.5924], ["O", 0.4208, 0.6708, 0.9012], ["O", 0.8382, 0.7452, 0.932], ["O", 0.2778, 0.6401, 0.6307], ["O", 0.0402, 0.4234, 0.4874], ["Hf", 0.829, 0.2484, 0.6039], ["O", 0.6137, 0.476, 0.4856], ["O", 0.8181, 0.7561, 0.4945], ["O", 0.7409, 0.8432, 0.6689], ["O", 0.7864, 0.5656, 0.4932], ["Hf", 0.5758, 0.7265, 0.5675], ["B", 0.7287, 0.4714, 0.4841], ["O", 0.3615, 0.0094, 0.9363], ["O", 0.8587, 0.9417, 0.57], ["B", 0.5207, 0.1016, 0.6622], ["B", 0.3692, 0.0874, 0.5076], ["B", 0.8224, 0.2297, 0.7049], ["O", 0.5542, 0.7454, 0.953], ["O", 0.7713, 0.9227, 0.9522], ["O", 0.8476, 0.5795, 0.6625], ["Hf", 0.7737, 0.4431, 0.6865], ["B", 0.6223, 0.222, 0.5576], ["O", 0.0189, 0.134, 0.563], ["B", 0.2926, 0.4416, 0.4889], ["O", 0.4509, 0.0806, 0.6335], ["Hf", 0.7436, 0.0024, 0.6771], ["B", 0.3678, 0.318, 0.7521], ["Hf", 0.9044, 0.8996, 0.5149], ["O", 0.7715, 0.3595, 0.6383], ["B", 0.0473, 0.0548, 0.9629], ["O", 0.6221, 0.3716, 0.6989], ["O", 0.0774, 0.4104, 0.7904], ["Hf", 0.5688, 0.9384, 0.8497], ["O", 0.2, 0.791, 0.5504], ["O", 0.2548, 0.2656, 0.8265], ["Hf", 0.8277, 0.6221, 0.7609], ["O", 0.6511, 0.6801, 0.6863], ["B", 0.3265, 0.2122, 0.8044], ["Hf", 0.4843, 0.1064, 0.9277], ["Hf", 0.3499, 0.847, 0.5261], ["Hf", 0.0878, 0.555, 0.7718], ["O", 0.8393, 0.3414, 0.9856], ["O", 0.2493, 0.5304, 0.5036], ["O", 0.5328, 0.0948, 0.869], ["O", 0.2203, 0.5671, 0.7386], ["O", 0.5607, 0.1292, 0.5645], ["B", 0.4476, 0.1637, 0.8563], ["O", 0.9354, 0.0462, 0.9589], ["O", 0.7422, 0.9997, 0.5136], ["O", 0.8379, 0.4096, 0.9207], ["O", 0.4103, 0.2255, 0.8858], ["Hf", 0.1723, 0.4027, 0.8369], ["O", 0.442, 0.2502, 0.9541], ["B", 0.7283, 0.7602, 0.6938], ["O", 0.4585, 0.8674, 0.4614], ["Hf", 0.9404, 0.8907, 0.9338], ["O", 0.6181, 0.9569, 0.7979], ["O", 0.106, 0.126, 0.9843], ["B", 0.3106, 0.5045, 0.7334], ["Hf", 0.6859, 0.8113, 0.9233], ["O", 0.9588, 0.5708, 0.7349], ["O", 0.7336, 0.2034, 0.559], ["O", 0.7538, 0.0895, 0.6213], ["O", 0.3481, 0.2553, 0.5977], ["O", 0.0003, 0.3373, 0.9513], ["O", 0.9559, 0.6333, 0.8046], ["O", 0.7146, 0.1974, 0.697], ["O", 0.1151, 0.958, 0.6273], ["O", 0.4074, 0.8839, 0.8585], ["O", 0.6913, 0.5547, 0.9574], ["O", 0.4707, 0.7543, 0.6802], ["O", 0.2885, 0.7404, 0.487], ["Hf", 0.8275, 0.5754, 0.9193], ["Hf", 0.4005, 0.8319, 0.922], ["O", 0.5522, 0.9191, 0.9117], ["O", 0.102, 0.9686, 0.946], ["B", 0.224, 0.9505, 0.6201], ["O", 0.4027, 0.4361, 0.478], ["O", 0.7193, 0.5224, 0.7363], ["O", 0.4112, 0.7908, 0.5764], ["O", 0.79, 0.549, 0.8176], ["O", 0.9814, 0.0258, 0.4908], ["Hf", 0.9872, 0.0109, 0.6011], ["O", 0.0669, 0.4337, 0.631], ["O", 0.6701, 0.6524, 0.8902], ["Hf", 0.5503, 0.4787, 0.7465], ["O", 0.7689, 0.9885, 0.7319], ["O", 0.2418, 0.399, 0.9456], ["Hf", 0.153, 0.6593, 0.512], ["B", 0.8882, 0.3625, 0.9507], ["O", 0.1418, 0.1293, 0.4611], ["B", 0.7404, 0.0116, 0.4747], ["O", 0.597, 0.1061, 0.9711], ["Hf", 0.7015, 0.0161, 0.5712], ["O", 0.2396, 0.4154, 0.6064], ["O", 0.4157, 0.5434, 0.7278], ["O", 0.1432, 0.6202, 0.903], ["O", 0.8114, 0.9388, 0.457], ["B", 0.1124, 0.3502, 0.4988], ["O", 0.9145, 0.9186, 0.8806], ["O", 0.7862, 0.7567, 0.7281], ["O", 0.5385, 0.7696, 0.8349], ["O", 0.5081, 0.7691, 0.514], ["O", 0.9373, 0.3115, 0.5707], ["Hf", 0.1248, 0.0875, 0.5184], ["O", 0.0609, 0.7666, 0.9385], ["O", 0.4314, 0.4931, 0.9608], ["O", 0.0229, 0.6626, 0.6392], ["B", 0.1346, 0.3654, 0.6119], ["Hf", 0.4984, 0.4447, 0.5304], ["O", 0.9186, 0.9956, 0.6582], ["O", 0.046, 0.8018, 0.5082], ["O", 0.1842, 0.5682, 0.8231], ["O", 0.2891, 0.1443, 0.5266], ["Hf", 0.1459, 0.5713, 0.6121], ["O", 0.2029, 0.9394, 0.5084], ["O", 0.5577, 0.6971, 0.6251], ["O", 0.4029, 0.1172, 0.4723], ["O", 0.582, 0.3218, 0.5508], ["O", 0.5245, 0.4493, 0.8965], ["B", 0.8886, 0.5911, 0.8326], ["O", 0.5852, 0.0222, 0.6767], ["B", 0.9368, 0.6195, 0.6515], ["O", 0.6726, 0.0886, 0.4569], ["O", 0.3073, 0.4637, 0.8729], ["B", 0.8324, 0.912, 0.8545], ["O", 0.8521, 0.3313, 0.715], ["O", 0.5829, 0.7071, 0.4545], ["O", 0.7829, 0.3821, 0.4714], ["O", 0.3569, 0.8326, 0.9766], ["O", 0.296, 0.391, 0.7364], ["O", 0.725, 0.8867, 0.869], ["O", 0.267, 0.0077, 0.5898], ["Hf", 0.3898, 0.3763, 0.9167], ["Hf", 0.0951, 0.4693, 0.9321], ["B", 0.3173, 0.3539, 0.5847], ["O", 0.5171, 0.5738, 0.5587], ["Hf", 0.6458, 0.6368, 0.8305], ["O", 0.8961, 0.1474, 0.6983], ["O", 0.5302, 0.211, 0.6758], ["O", 0.0915, 0.2672, 0.5245], ["Hf", 0.392, 0.1085, 0.5831], ["B", 0.0351, 0.2546, 0.5645], ["O", 0.8473, 0.9289, 0.817], ["Hf", 0.3786, 0.7605, 0.6323], ["B", 0.9312, 0.1047, 0.6643], ["O", 0.3577, 0.3986, 0.5529], ["Hf", 0.2794, 0.6252, 0.8669], ["O", 0.3493, 0.7174, 0.8268], ["O", 0.9042, 0.5972, 0.87], ["Hf", 0.5424, 0.5756, 0.9296], ["O", 0.9573, 0.1663, 0.633], ["O", 0.0805, 0.4051, 0.8808], ["O", 0.7213, 0.6775, 0.546], ["O", 0.1068, 0.6425, 0.4552], ["Hf", 0.7467, 0.8927, 0.7745], ["O", 0.1557, 0.5768, 0.9778], ["O", 0.4755, 0.343, 0.7592], ["O", 0.6217, 0.8864, 0.579], ["O", 0.2883, 0.8864, 0.6423], ["B", 0.6183, 0.2601, 0.6909], ["B", 0.7728, 0.6638, 0.5126], ["O", 0.0585, 0.9417, 0.5521], ["B", 0.5191, 0.7805, 0.4751], ["O", 0.7267, 0.7346, 0.7958], ["B", 0.1463, 0.7268, 0.9173], ["B", 0.5613, 0.7126, 0.6642], ["O", 0.4165, 0.0038, 0.5288], ["O", 0.2389, 0.7819, 0.9052], ["O", 0.562, 0.5417, 0.7982]]}, "definitions": "The barrier for holes is the channel's valence edge less the insulator's, and that for electrons is the insulator's conduction edge less the channel's. By our own rule, the glass's valence edge passes over one filled level for every 20 anions, which in oxides usually puts it 0.2 to 0.7 eV under the highest, and with nitrogen can put it further. Its conduction edge passes over up to as many empty levels that are spread over fewer than ten atoms.", "run_times": ["r²SCAN and HSE06 on the channel's crystal in our DFT code (8 atoms): 52 s on 16 vCPUs (AMD EPYC).", "melt, quench and vibrations of the glass with PET-MAD, 6 runs (110 atoms): 899 to 1,088 s each on 4 vCPUs (Intel Xeon).", "r²SCAN relaxation of the glass in our DFT code, 6 runs (110 atoms): 247 to 1,365 s each on 16 vCPUs (AMD EPYC, Intel Xeon).", "levels of the glass in our DFT code, once with HSE06 and twice with dielectric-dependent PBE0, 6 runs (110 atoms): 320 to 625 s each on 16 vCPUs (AMD EPYC, Intel Xeon).", "melt and quench of the insulator on the channel with PET-MAD, 10 runs (265 atoms): 1,028 to 1,504 s each on 16 vCPUs (AMD EPYC).", "r²SCAN relaxation of the stack in our DFT code, 10 runs (265 atoms): 371 to 854 s each on 16 vCPUs (AMD EPYC, Intel Xeon)."]}